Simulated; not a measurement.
{"formula": "LaPdAgAl2", "space_group": "P4/nmm", "property": "orbital make-up of the electronic states", "method": {"name": "r²SCAN, with Löwdin's projections of the states", "program": "our DFT code", "known_error": "In our tests on 61 crystals, our DFT code and VASP agreed within 0.05 eV on a centre and 1 point on a share nine times in ten, but another choice of orbitals often changes a share by 10 to 60% of itself, and typically moves a centre by 0.1 eV, or by 0.3 for an early metal's d and 0.7 for a metal's p."}, "notes": ["Our DFT code projects the states on free atoms' orbitals, made orthogonal by Löwdin's method, and our own script averages over energy, so counts and shares are approximate.", "A shell's centre is the mean energy of the middle 80% of its filled states, over all its element's atoms, and its marks are the means around their 10% and 90% points. Its count includes its share of the bonds, so a formally empty shell has one too.", "Energies are from the Fermi level, and states are counted down to −12 eV, or −17 for La 5d and Al 3p. A shell may have gaps between its marks, so its centre is a mean and needn't be a level. Weight in a distant band can pull a mark far out, and the centre too.", "Densities of states are of both spins, and are converged to about 5%, except beside narrow peaks and in dips. Those at the Fermi level are averaged over about 0.1 eV, so beside a steep edge they take in its tail.", "The rest of the states lies in shells that aren't named, such as most elements' outer s, or in no orbital, as between the atoms. Most metals' empty p shells aren't projected on, so their neighbours' counts and shares take in part of that weight.", "The d shell of La is wide enough to take in part of the neighbours' states, so its weight in the filled states and at the Fermi level can be too high.", "The f shell of La is empty in the free atom, so its count is mixed in from other states, and its weight in the filled states and at the Fermi level depends much on the projection."], "values": {"filled_shells": {"La 5d": {"electrons_per_atom": 2.1, "centre_eV": -2.15, "lower_mark_eV": -6.0, "upper_mark_eV": -0.2}, "La 4f": {"electrons_per_atom": 0.1, "centre_eV": -1.73, "lower_mark_eV": -5.1, "upper_mark_eV": -0.2}, "Pd 4d": {"electrons_per_atom": 9.3, "centre_eV": -3.55, "lower_mark_eV": -4.8, "upper_mark_eV": -2.3}, "Ag 4d": {"electrons_per_atom": 9.7, "centre_eV": -5.61, "lower_mark_eV": -6.3, "upper_mark_eV": -4.8}, "Al 3p": {"electrons_per_atom": 2.2, "centre_eV": -2.52, "lower_mark_eV": -6.0, "upper_mark_eV": -0.3}}, "states_at_the_fermi_level_per_eV_per_atom": 0.64, "mean_states_per_eV_per_atom_in_ranges_from_the_fermi_level": {"−1.5 to 0 eV": 0.54, "−0.3 to 0 eV": 0.67, "0 to 0.3 eV": 0.64, "0 to 1.5 eV": 0.48}, "shares_at_the_fermi_level_percent": {"Al 3p": 40, "La 5d": 35, "Pd 4d": 9, "La 4f": 3, "Ag 4d": 2, "the rest": 11}, "states_at_the_fermi_level_per_eV_per_atom_of_its_element": {"La 5d": 1.13, "La 4f": 0.085, "Pd 4d": 0.28, "Ag 4d": 0.075, "Al 3p": 0.64}}, "structure": {"origin_choice": 2, "cell": {"a": 4.422, "c": 10.533}, "sites": [["La", "2c", 0.25, 0.25, 0.2442], ["Pd", "2a", 0.75, 0.25, 0], ["Ag", "2c", 0.25, 0.25, 0.6376], ["Al", "2b", 0.75, 0.25, 0.5], ["Al", "2c", 0.25, 0.25, 0.8873]], "relaxed_in": "r²SCAN", "starting_structure": "a calculated one from the Open Quantum Materials Database"}, "ground_state": {"method": "r²SCAN", "program": "our DFT code", "energy_above_hull_meV_per_atom": 56, "magnetic_order": "none"}, "notes_on_the_results": {"notes": ["Within 1.5 eV of the Fermi level the density of states, per eV and atom and averaged over about 0.1 eV, is highest (0.70) at −0.15 eV. Within 1.5 eV of the Fermi level it is lowest (0.37) at the lower end of that range."]}, "run_times": {"this_property": ["Our DFT code, r²SCAN single point with density of states (10 atoms, 256 k-points, 1,575-point k-mesh for the density of states): 17 s on 16 vCPUs (AMD EPYC)."]}}